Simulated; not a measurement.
{"formula": "Cr3FeAs4", "space_group": "P2/m", "property": "relaxed structure and formation energy", "method": {"name": "r²SCAN", "program": "dft", "known_error": "On magnetic metals in our tests, it missed measured formation enthalpies by 0.08 eV per atom and volumes by 2% on average. Its competing phases and elements may have used any of our builds. Put on one zero, their energies agreed within 0.13 meV per atom in nine of ten, but about one magnetic run in fifty ended in another state."}, "notes": ["A learned potential took the relaxation's first steps, and DFT finished it. No distortion of lower symmetry was looked for, except any that an order of spins or orbitals brings, so the crystal may be unstable against one.", "The hull is built from a list of measured and predicted phases of these elements, in the same method. Most of those were relaxed by a learned potential and then loosely by DFT, which in a few left the potential's cell as it was.", "In our tests the cohesive energies of 22 transition metals missed by 0.4 eV per atom on average, and a compound carries its elements' errors in proportion.", "The states at the Fermi level are averaged over about 0.1 eV.", "A label such as Cr1 counts that element's sites, in the structure's order.", "r²SCAN puts the magnetic metals Cr, Fe and Co too low in energy beside many of their compounds, so one that has been made can seem unstable, most of all where that element is among its competing phases. In our tests, the formation energies of CoSb, Co₂P, Zr₂Co, HfCo₂, FeGe, FeSi and Cr₃Si lay about 0.1 to 0.2 eV per atom above measured ones, but those of Pt's alloys with Cr or Fe (CrPt₃, FePt, FePt₃ and Fe₃Pt) lay about as far below.", "r²SCAN can give a metal moments that are too large, or that the real one lacks, and can choose the wrong order.", "r²SCAN's large moments on Cr made several metals' volumes over 5% too large in our tests."], "values": {"formation_energy_eV_per_atom": -0.296, "energy_above_hull_meV_per_atom": 33, "cohesive_energy_eV_per_atom": 3.62, "band_gap_eV": 0.0, "states_at_fermi_level_per_eV_per_atom": 0.28, "unenhanced_sommerfeld_coefficient_mJ_per_K2_per_mol_of_atoms": 0.67, "density_g_per_cm3": 6.38, "volume_Å3_per_atom": 16.64, "magnetic_order": "ferrimagnetic", "kind_of_order_is_decided_in_this_method": true, "net_moment_μB_per_formula_unit": 6.49, "dimensions_of_bonding": 3, "is_polar": false, "nearest_neighbours_Å": {"Cr–As": 2.55, "Fe–As": 2.55}, "neighbours": {"Cr1": "6 As (4 at 2.56 and 2 at 2.57 Å) and 2 Cr at 2.75 Å [CrAs₆ octahedron, angles 86 to 94°]", "Cr2": "6 As at 2.55 Å and 2 Cr at 2.75 Å [CrAs₆ octahedron, angles 85 to 95°]", "Cr3": "6 As at 2.57 Å and 2 Fe at 2.75 Å [CrAs₆ octahedron, angles 86 to 94°]", "Fe": "6 As at 2.55 Å and 2 Cr at 2.75 Å [FeAs₆ octahedron, angles 85 to 95°]", "As1": "4 Cr (1 at 2.55 and 3 at 2.57 Å) and 2 Fe at 2.55 Å", "As2": "1 Fe at 2.55 Å and 5 Cr (2 at 2.55, 2 at 2.56 and 1 at 2.57 Å)"}, "shortest_distances_of_other_pairs_Å": {"Fe–Fe": 3.71}, "lowest_mixture_of_other_formulas": [{"formula": "CrAs", "space_group": "P6_3/mmc", "share_of_atoms": 0.75, "formation_energy_eV_per_atom": -0.404, "structure_is_from": "the Materials Project"}, {"formula": "FeAs", "space_group": "Pnma", "share_of_atoms": 0.25, "formation_energy_eV_per_atom": -0.105, "structure_is_from": "the Materials Project"}], "energy_above_that_mixture_meV_per_atom": 33}, "structure": {"cell": {"a": 5.51, "b": 3.712, "c": 6.507, "beta": 90.12}, "sites": [["Cr", "1a", 0, 0, 0], ["Cr", "1d", 0.5, 0, 0], ["Cr", "1f", 0, 0.5, 0.5], ["Fe", "1h", 0.5, 0.5, 0.5], ["As", "2m", 0.2541, 0, 0.6685], ["As", "2n", 0.2527, 0.5, 0.1685]], "relaxed_in": "r²SCAN", "before_relaxation": {"source": "a calculated one from the Materials Project", "space_group": "Pm", "cell": {"a": 5.609, "b": 3.391, "c": 6.173, "beta": 90.18}, "sites": [["Cr", "1a", 0, 0, 0], ["Cr", "1a", 0.4989, 0, 0.8956], ["Cr", "1b", 0.0073, 0.5, 0.3967], ["Fe", "1b", 0.5053, 0.5, 0.5005], ["As", "1a", 0.305, 0, 0.2748], ["As", "1a", 0.7973, 0, 0.6185], ["As", "1b", 0.204, 0.5, 0.7714], ["As", "1b", 0.7028, 0.5, 0.1232]]}}, "notes_on_the_results": {"notes": ["The crystal's relaxation began in space group Pm with 8 atoms in the primitive cell, and ended within 0.03 Å of the higher symmetry of space group P2/m.", "Through its 6 As, Cr1 shares faces with 2 Cr, edges with 6 Cr, and corners with 4 Cr (Cr–As–Cr 129°) and 8 Fe. Through its 6 As, Cr2 shares faces with 2 Cr, edges with 2 Cr and 4 Fe, and corners with 12 Cr (Cr–As–Cr 129 to 131°). Through its 6 As, Cr3 shares faces with 2 Fe, edges with 6 Cr, and corners with 8 Cr (Cr–As–Cr 131°) and 4 Fe. Through its 6 As, Fe shares faces with 2 Cr, edges with 4 Cr and 2 Fe, and corners with 12 Cr.", "The formation energy is relative to antiferromagnetic bcc Cr, ferromagnetic bcc Fe and black As (not its usual form).", "No other structure of this formula was found to lie lower.", "Its electrons could fill whole bands, but these overlap the next by at least 1.77 eV."]}, "run_times": {"relaxation_and_ground_state": ["r²SCAN single point (8 atoms, 90 k-points, spin-polarised): 19 s on 4 vCPUs (AMD EPYC).", "r²SCAN single point, 51 runs (spin-polarised): from 8 s (8 atoms, 324 k-points, light settings) to 35 s (16 atoms, 320 k-points) on 16 vCPUs, summing to 16 min.", "r²SCAN relaxation, 7 runs (spin-polarised): from 21 s (8 atoms, 280 k-points, 3 steps) to 61 s (16 atoms, 140 k-points, 9 steps) on 16 vCPUs (AMD EPYC), summing to 4.9 min.", "r²SCAN single point with band energies (8 atoms, 640 k-points, bands at 427 k-points, spin-polarised): 31 s on 16 vCPUs (AMD EPYC).", "Together these used 5.8 vCPU-hours."]}}